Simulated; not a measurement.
{"formula": "La7Ni16", "space_group": "I-42m", "property": "relaxed structure and formation energy", "method": {"name": "r²SCAN", "program": "dft", "known_error": "On alloys and other crystals with few anions or none in our tests, it missed measured formation enthalpies by 0.05 eV per atom and volumes by 1.5% on average. Its competing phases and elements may have used one too. Put on one zero, their energies agreed within 0.13 meV per atom in nine of ten, but about one magnetic run in fifty ended in another state."}, "notes": ["A learned potential took the relaxation's first steps, and DFT finished it. No distortion of lower symmetry was looked for, except any that an order of spins or orbitals brings, so the crystal may be unstable against one.", "The hull is built from a list of measured and predicted phases of these elements, in the same method. Most of those were relaxed by a learned potential and then loosely by DFT, which in a few left the potential's cell as it was.", "In our tests the cohesive energies of 22 transition metals missed by 0.4 eV per atom on average, and a compound carries its elements' errors in proportion.", "The states at the Fermi level are averaged over about 0.1 eV.", "A label such as La1 counts that element's sites, in the structure's order.", "The formation energy is relative to double hcp La and ferromagnetic fcc Ni.", "Our list of phases has no other structure of this formula, so none was compared."], "values": {"formation_energy_eV_per_atom": -0.279, "energy_above_hull_meV_per_atom": 0, "cohesive_energy_eV_per_atom": 4.71, "band_gap_eV": 0.0, "states_at_fermi_level_per_eV_per_atom": 0.56, "unenhanced_sommerfeld_coefficient_mJ_per_K2_per_mol_of_atoms": 1.32, "density_g_per_cm3": 8.36, "volume_Å3_per_atom": 16.51, "magnetic_order": "none", "dimensions_of_bonding": 3, "is_polar": false, "nearest_neighbours_Å": {"Ni–Ni": 2.43, "La–Ni": 2.79}, "neighbours": {"La1": "12 Ni (4 at 2.92 and 8 at 2.97 Å) and 4 La at 3.46 Å", "La2": "12 Ni (4 at 2.91, 4 at 2.94 and 4 at 3.05 Å) and 4 La at 3.37 Å", "La3": "12 Ni at 2.79 to 3.55 Å and 6 La (3 at 3.37 to 3.46 and 3 at 4.04 to 4.11 Å)", "Ni1": "6 Ni (1 at 2.43, 2 at 2.50 and 3 at 2.51 Å) and 4 La (1 at 2.92, 2 at 3.05 and 1 at 3.15 Å)", "Ni2": "6 Ni (3 at 2.51, 2 at 2.61 and 1 at 2.84 Å) and 5 La (2 at 2.83, 2 at 2.91 and 1 at 3.32 Å)", "Ni3": "6 Ni at 2.50 to 2.68 Å and 5 La at 2.79 to 3.15 Å"}, "lowest_mixture_of_other_formulas": [{"formula": "La2Ni7", "space_group": "P6_3/mmc", "share_of_atoms": 0.538, "formation_energy_eV_per_atom": -0.257, "structure_is_from": "the Materials Project"}, {"formula": "La2Ni3", "space_group": "Cmce", "share_of_atoms": 0.462, "formation_energy_eV_per_atom": -0.268, "structure_is_from": "the Materials Project"}], "energy_above_that_mixture_meV_per_atom": -17}, "measured": ["Measured at an unlisted temperature: a = 7.355 Å and c = 14.510 Å (Klimyenko et al., Journal of the Less-Common Metals 144, 133, 1988; COD 1522077). The relaxed volume is 3.2% smaller. In the measured cell, the relaxed fractional coordinates put every atom within 0.04 Å of its measured place.", "Measured: volume 17.06 Å³/atom (diffraction)."], "structure": {"cell": {"a": 7.272, "c": 14.36}, "sites": [["La", "2a", 0, 0, 0], ["La", "4d", 0, 0.5, 0.25], ["La", "8i", 0.1963, 0.1963, 0.3971], ["Ni", "8i", 0.1182, 0.1182, 0.1852], ["Ni", "8i", 0.1383, 0.1383, 0.6985], ["Ni", "16j", 0.1177, 0.3684, 0.0655]], "relaxed_in": "r²SCAN", "before_relaxation": {"source": "a measured one from the Crystallography Open Database", "space_group": "I-42m", "cell": {"a": 7.355, "c": 14.51}, "sites": [["La", "2a", 0, 0, 0], ["La", "4d", 0, 0.5, 0.25], ["La", "8i", 0.1957, 0.1957, 0.3975], ["Ni", "8i", 0.1184, 0.1184, 0.1864], ["Ni", "8i", 0.1413, 0.1413, 0.6986], ["Ni", "16j", 0.1152, 0.3672, 0.0665]]}}, "notes_on_the_results": {"notes": ["The relaxed crystal is itself among the listed phases, one from the Materials Project, and the Materials Project or the COD lists a sample in its space group.", "No lower state came from starting with parallel or opposed spins."]}, "run_times": {"relaxation_and_ground_state": ["The learned potential PET-OMat, first guess at the structure, which DFT may not use (23 atoms): 9 s on 4 vCPUs (AMD EPYC).", "r²SCAN single point, 3 runs (23 atoms): from 53 s (128 k-points, light settings) to 63 s (32 k-points, spin-polarised) on 4 vCPUs (AMD EPYC), summing to 2.9 min.", "r²SCAN single point, 9 runs: from 31 s (23 atoms, 5×5×5 k-mesh, spin-polarised, light settings) to 3.5 min (46 atoms, 64 k-points, spin-polarised, light settings) on 16 vCPUs (AMD EPYC), summing to 11 min.", "r²SCAN relaxation (23 atoms, 5×5×5 k-mesh, 5 steps): 40 s on 16 vCPUs (AMD EPYC).", "r²SCAN single point with band energies (23 atoms, 147 k-points, bands at 70 k-points): 54 s on 16 vCPUs (AMD EPYC).", "Together these used 3.6 vCPU-hours."]}}